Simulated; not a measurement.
{"formula": "Si2SeS3", "space_group": "Cm", "property": "point defect", "of": {"defect": "Se on Si's site"}, "method": {"name": "r²SCAN+rVV10 supercell at one k-point, searched from several starting structures in PBEsol, corrected for its size, and set against HSE06's band edges", "program": "VASP 6.6.1, with our DFT code for the band edges and the permittivity, and pydefect 0.10.1 for the correction", "known_error": "This sort of defect wasn't checked systematically, but donors' levels deeper than 0.1 eV were 0.4 eV from measured ones on average, and anion vacancies' 0.6 eV; formation energies were 0.5 eV off for Schottky and Frenkel pairs, nearly all in halides, and a like calculation of neutral oxygen vacancies was 0.8 eV off."}, "notes": ["Charges from +2 to −2 were calculated, in a supercell of 48 atoms whose images lie 11.2 Å apart. There, at one mean-value k-point, away from Γ, VASP relaxed 18 defect structures with PBEsol, and then, with r²SCAN+rVV10, the best at each charge that the defect held. A relaxation stops, often at its first step in the second functional, once it is predicted to gain under 4 meV more in the first or 8 meV in the second, and that gain is counted. One that runs out of steps may have up to 50 meV left. The size correction (after Kumagai and Oba) uses a static permittivity of 3.7 to 8.0 by axis.", "Only the nearest neighbours are listed, so longer bonds may be left out.", "The remaining notes are on the crystal's structure and ground state.", "The gap in r²SCAN+rVV10 is typically 20 to 30% too narrow, by our tests."], "caution": "Some of these results are doubtful; see the notes after them.", "values": {"stable_charges": null, "transition_levels": null, "formation_energy_with_fermi_level_at_valence_band_top_eV": null, "formation_energy_with_fermi_level_in_mid_gap_eV": null}, "structure": {"cell": {"a": 11.173, "b": 5.597, "c": 5.618, "beta": 119.97}, "sites": [["Si", "4b", 0, 0.2472, 0], ["Se", "2a", 0.3722, 0, 0.6461], ["S", "2a", 0.1181, 0, 0.9115], ["S", "2a", 0.6164, 0, 0.3186], ["S", "2a", 0.8865, 0, 0.1012]], "relaxed_in": "r²SCAN+rVV10", "starting_structure": "a calculated one from the Open Quantum Materials Database"}, "ground_state": {"method": "r²SCAN+rVV10", "program": "our DFT code", "energy_above_hull_meV_per_atom": 13, "magnetic_order": "none"}, "notes_on_the_results": {"notes": ["The band edges are HSE06's, by our DFT code, 3.5 eV apart. Aligned by the mean electrostatic potential, HSE06's valence-band top lies 0.41 eV below r²SCAN+rVV10's, and its conduction-band bottom 0.29 eV above r²SCAN+rVV10's, whose gap is 2.79 eV with the supercell's settings. Unless it is said below, a deep level stays put while those edges move, so its depth changes by that edge's shift.", "The defect's levels aren't settled, since at a charge of +2 and −2 the whole cell rearranged. Started from the same rearrangement, the perfect supercell gains nothing that matters in PBEsol, so the rearrangement is the defect's own, and reaches too far for this cell.", "The study goes on without counting those runs of the defect, so none of the numbers below is settled. That leaves no calculated state at a charge of −2, though one there may be stable. It may lie far lower, so any formation energy below may be far too high, and any charge beyond those that were calculated is a guess. As the Fermi level rises through the gap, the defect's charge goes from 0 to −1. (0/−1) lies 2.20 eV above the valence-band top and 1.29 eV below the conduction-band bottom.", "At a charge of 0, it has 3 S at 2.23 to 2.50 Å and 1 Se at 2.39 Å, where Si had 3 S at 2.14 Å and 1 Se at 2.27 Å, and lies 0.9 Å off the site, and 3 S atoms have moved 0.6 to 0.7 Å off their sites. At a charge of −1, with one unpaired electron and 87% of the atoms' spin on two Se, it has 3 S at 2.22 to 2.63 Å, where Si had 3 S at 2.14 Å and 1 Se at 2.27 Å (of which 1 Se is now 3.01 Å away), and lies 1.1 Å off the site, and 3 S atoms have moved 0.7 to 0.9 Å off their sites.", "Formation energy, not settled: 2.29 eV with the Fermi level in mid-gap (2.29 eV at the valence-band top and 1.01 eV at the conduction-band bottom), under the conditions of growth that favour the defect most, with chemical potentials, counted from the elements at 0 K, of 0.00 eV for Se and −1.51 eV for Si, in equilibrium with elemental Se and solid SiSe₂ (structure by analogy). Under the conditions that favour it least, it costs 2.27 eV more. These energies put the crystal 13 meV per atom above its competing phases of other formulas, which is within the functional's error, so it is taken as level with them, which narrows the chemical potentials' range or fixes them.", "At a charge of −1 the defect can capture a hole from the valence-band top, which frees 2.20 eV. Its luminescence isn't settled, since its levels aren't, so these numbers are only for information. The atoms then move, by 8.7 amu^½ Å in mass-weighted distance, and give 0.89 eV to phonons, so the emission peaks at 1.31 eV. Of that relaxation, 0.09 eV is the correction for the cell's size, mostly for the ions' polarisation beyond it. The motion and its forces are only those within the cell. By the forces that set off that motion, the phonons' mean energy is 18 meV, and so the Huang–Rhys factor is 49. That makes the band 0.30 eV wide at half its height in the cold, and 0.52 eV at 300 K. The two states' parabolas cross 0.48 eV up, which is the classical barrier to capture without light. Any error in HSE06's gap passes into these energies.", "At a charge of +2 and −2 at least one starting structure didn't settle, or rearranged the whole cell, and is left out.", "These further numbers aren't settled. States at a charge of +2 and −2 aren't counted, since the whole cell rearranged. If they are counted, then by r²SCAN+rVV10's own states, at +2, +1, 0, −1 and −2, (−1/−2) lies 1.07 eV below the conduction-band bottom, and the uncounted state at a charge of +2 misses being stable by 0.06 eV."]}, "run_times": {"this_property": ["Our DFT code, r²SCAN single point, 2 runs (6 atoms): 8 s (4×4×4 k-mesh) and 14 s (245 k-points) on 4 vCPUs (AMD EPYC).", "Our DFT code, r²SCAN single point with band energies, 4 runs (6 atoms): from 8 s (4×4×4 k-mesh, bands at 10 k-points) to 18 s (4×4×4 k-mesh, bands at 132 k-points) on 4 vCPUs (AMD EPYC), summing to 46 s.", "Our DFT code, HSE06 single point with band energies (6 atoms, 4×4×4 k-mesh, bands at 2 k-points): 34 s on 16 vCPUs (AMD EPYC).", "Our DFT code, r²SCAN DFPT Γ-point phonons, permittivity and Born charges with their ground state (6 atoms, 4×4×4 k-mesh, further k-points of its own for the field's response): 16 s on 16 vCPUs (AMD EPYC).", "pydefect, finite-size charge corrections, 19 runs: 2 to 4 s each on 4 vCPUs, summing to 49 s.", "Its runs, timed or not, include those on the perfect crystal, and any on an element, but not those behind its hull of competing phases."]}}